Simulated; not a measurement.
{"formula": "WSi2", "space_group": "P6_222", "property": "point defect", "of": {"defect": "Ga on Si's site"}, "method": {"name": "r²SCAN supercell at one k-point, searched from several starting structures in PBEsol, corrected for its size, and set against HSE06's band edges", "program": "VASP 6.6.1, with our DFT code for the band edges and the permittivity, and pydefect 0.10.1 for the correction", "known_error": "Twenty-four acceptors' levels were 0.26 eV from measured ones on average, and mostly too deep; formation energies were 0.5 eV off for Schottky and Frenkel pairs, nearly all in halides, and a like calculation of neutral oxygen vacancies was 0.8 eV off."}, "notes": ["Charges from +1 to −1 were calculated, in a supercell of 72 atoms whose images lie 10.3 Å apart. There, at one mean-value k-point, away from Γ, VASP relaxed six defect structures with PBEsol, and then, with r²SCAN, the best at each charge that the defect held. A relaxation stops, often at its first step in the second functional, once it is predicted to gain under 4 meV more in the first or 8 meV in the second, and that gain is counted. One that runs out of steps may have up to 50 meV left. The size correction (after Kumagai and Oba) uses a static permittivity of 48 to 52 by axis.", "Only the nearest neighbours are listed, so longer bonds may be left out.", "The remaining notes are on the crystal's structure and ground state.", "A real form can lie above another if it is made at high pressure or temperature. DFT can also misrank two forms, as r²SCAN puts rutile above anatase, and hcp Co above bcc.", "In an intermetallic compound, boride, carbide or silicide of a transition metal, the gap in r²SCAN can be too wide as well as too narrow."], "caution": "Some of these results are doubtful; see the notes after them.", "values": {"host_band_gap_eV": 0.44, "stable_charges": [0, -1], "transition_levels": [{"charges": "0/-1", "above_valence_band_eV": 0.0, "below_conduction_band_eV": 0.44, "kind": "shallow acceptor"}], "formation_energy_with_fermi_level_at_valence_band_top_eV": {"0": -0.14, "-1": -0.14}, "formation_energy_with_fermi_level_in_mid_gap_eV": -0.36, "growth_for_these_energies": {"favours_the_defect": "most", "chemical_potentials_from_elements_at_0_K_eV": {"Ga": 0.0, "Si": -0.13}, "in_equilibrium_with": ["elemental Ga", "solid W₃Si₄ from Alexandria"]}}, "structure": {"cell": {"a": 4.58, "c": 6.609}, "sites": [["W", "3c", 0.5, 0, 0], ["Si", "6i", 0.1636, 0.3272, 0]], "relaxed_in": "r²SCAN", "starting_structure": "a calculated one from the Materials Project"}, "ground_state": {"method": "r²SCAN", "program": "our DFT code", "energy_above_hull_meV_per_atom": 72, "magnetic_order": "none"}, "notes_on_the_results": {"notes": ["Its formation energy is below zero at every Fermi level, so either the crystal takes up this defect in bulk, or a competing phase that would limit it isn't listed.", "Aligned by the mean electrostatic potential, HSE06's valence-band top lies 0.16 eV below r²SCAN's, and its conduction-band bottom 0.13 eV above r²SCAN's, whose gap is 0.15 eV with the supercell's settings. These values leave out spin–orbit coupling, which narrows the ground state's gap by 0.02 eV. Unless it is said below, a deep level stays put while those edges move, so its depth changes by that edge's shift.", "The level (0/−1) is shallow: no deeper state of its hole was found by a search that began in PBEsol, and a hydrogen-like model with a calculated band mass of 0.47 free-electron masses binds it by under 0.01 eV.", "At a charge of −1, it has 5 Si at 2.56 to 2.68 Å and 5 W at 2.61 to 2.72 Å, where Si had 5 Si at 2.56 to 2.67 Å and 5 W at 2.58 to 2.67 Å.", "The remaining notes are on the crystal's structure and ground state.", "The crystal lies 72 meV per atom above another structure of this formula, a measured one (COD 1532195) in space group I4/mmm."]}, "run_times": {"this_property": ["Our DFT code, r²SCAN single point (9 atoms, 100 k-points): 5 s on 4 vCPUs (AMD EPYC).", "Our DFT code, HSE06 single point with band energies (9 atoms, 144 k-points, bands at 3 k-points): 39 s on 16 vCPUs (AMD EPYC).", "Our DFT code, r²SCAN single point with band energies (9 atoms, 245 k-points, bands at 4 k-points): 7 s on 4 vCPUs (AMD EPYC).", "Our DFT code, r²SCAN DFPT Γ-point phonons, permittivity and Born charges with their ground state (9 atoms, 245 k-points, 700-point k-mesh for the density and further k-points of its own for the field's response): 25 s on 16 vCPUs (AMD EPYC).", "pydefect, finite-size charge corrections, 5 runs: 2 s each on 4 vCPUs (Intel Xeon), summing to 10 s.", "Its runs, timed or not, include those on the perfect crystal, and any on an element, but not those behind its hull of competing phases."]}}